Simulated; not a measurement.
{"formula": "Ra6S5", "space_group": "C2/m", "property": "electric field gradients and quadrupole couplings", "method": {"name": "r²SCAN+rVV10", "program": "dft", "known_error": "In our tests on 74 crystals, 83 quadrupole couplings of various elements lay typically 10% from the measured ones, and within 25% four times in five, though small ones can be far off."}, "notes": ["The gradients are for atoms at rest. Vzz is the tensor's principal value of largest size. A coupling is the size of eQVzz/h, for the isotope's tabulated quadrupole moment Q (Stone, IAEA, INDC(NDS)-0833, 2021). A site's number counts its element's sites in the structure's order.", "We haven't compared a gradient at Ra1 and Ra2 with measurement, so the known error doesn't cover it.", "The values leave out spin–orbit coupling.", "The remaining notes are on the crystal's structure and ground state.", "Nearly all the compounds of Ra from which the hull is built are copies of like elements' compounds, so a missing competing phase is likelier than usual."], "caution": "Some of these results are doubtful; see the notes after them.", "values": {"sites": {"Ra1": {"Vzz_1e21_V_per_m2": 10.9, "asymmetry": 0.0}, "Ra2": {"Vzz_1e21_V_per_m2": 10.6, "asymmetry": 0.01}, "S1": {"Vzz_1e21_V_per_m2": -0.19, "asymmetry": 0.76, "Vzz_axis": "at 85° to its shortest bond (to Ra)", "isotope": "33S", "quadrupole_coupling_size_MHz": 0.311, "highest_NQR_line_MHz": 0.17}, "S2": {"Vzz_1e21_V_per_m2": -0.11, "asymmetry": 0.1, "Vzz_axis": "at 73° to its shortest bond (to Ra)", "isotope": "33S", "quadrupole_coupling_size_MHz": 0.188, "highest_NQR_line_MHz": 0.094}, "S3": {"Vzz_1e21_V_per_m2": 0.1, "asymmetry": 0.08, "Vzz_axis": "at 53° to its shortest bond (to Ra)", "isotope": "33S", "quadrupole_coupling_size_MHz": 0.171, "highest_NQR_line_MHz": 0.086}}}, "structure": {"cell": {"a": 8.084, "b": 13.996, "c": 8.085, "beta": 109.48}, "sites": [["Ra", "4i", 0.2483, 0, 0.7519], ["Ra", "8j", 0.2511, 0.3323, 0.7505], ["S", "2a", 0, 0, 0], ["S", "4g", 0, 0.3325, 0], ["S", "4h", 0, 0.1664, 0.5]], "relaxed_in": "r²SCAN+rVV10", "starting_structure": "a guess, made by putting other elements into another crystal's structure, with its cell estimated from like compounds, by learned potentials and a fit to DFT's volumes"}, "ground_state": {"method": "r²SCAN+rVV10", "program": "dft", "energy_above_hull_meV_per_atom": 47, "magnetic_order": "none"}, "notes_on_the_results": {"notes": ["At S1, a coarser mesh of k-points changes the gradient by 6%.", "At S2, a coarser mesh of k-points changes the gradient by 7%.", "At S3, a coarser mesh of k-points changes the gradient by 8%.", "By Löwdin's projections, S1's p orbital along the axis of Vzz holds 1.61 electrons, and the two across it 1.61 each on average; S2's p orbital along the axis of Vzz holds 1.61 electrons, and the two across it 1.61 each on average; S3's p orbital along the axis of Vzz holds 1.61 electrons, and the two across it 1.61 each on average. These counts move charge from anions to cations, so they compare only between sites with like neighbours, and to about 0.03 electron. In our tests an imbalance of under 0.2 electron followed the gradient poorly.", "At Ra1 and Ra2, a coarser mesh of k-points may change the gradient by up to a quarter, or by 0.04 × 10²¹ V/m² where it is small."]}, "run_times": {"this_property": ["r²SCAN+rVV10 single point with electric field gradients, 2 runs (11 atoms): 32 s (6×6×6 k-mesh) and 44 s (8×8×8 k-mesh) on 16 vCPUs (Intel Xeon).", "r²SCAN+rVV10 single point (11 atoms, 6×6×6 k-mesh): 31 s on 16 vCPUs (Intel Xeon).", "Together these used 29 vCPU-minutes."]}}